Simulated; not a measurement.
{"formula": "Ba3LaPu2O9", "space_group": "P3m1", "property": "relaxed structure and formation energy", "method": {"name": "r²SCAN+U (U = 1 eV on Pu)", "program": "dft", "known_error": "On 18 oxides and halides of Np and Pu in our tests, each left out of the fit of its elements' energies, it missed measured formation enthalpies by 0.04 eV per atom on average, but, partly against estimated enthalpies, it put some halides 0.05 to 0.27 too low."}, "notes": ["A learned potential took the relaxation's first steps, and DFT finished it. No distortion of lower symmetry was looked for, except any that an order of spins or orbitals brings, so the crystal may be unstable against one.", "The values with spin–orbit coupling rest on a further run, with no atom moved and the spins started along c. All the others leave it out.", "The hull is built from a list of measured and predicted phases of these elements, in the same method. Most of those were relaxed by a learned potential and then loosely by DFT, which in a few left the potential's cell as it was.", "The energies of the metals with a U, and of O₂, F₂ and Cl₂, each have a shift that is fitted to measured formation enthalpies.", "The density takes Pu's mass number as 244.", "A label such as Ba1 counts that element's sites, in the structure's order.", "The formation energy is relative to bcc Ba, double hcp La, Pu's fitted energy and O₂'s fitted energy.", "Our list of phases has no other structure of this formula, so none was compared.", "The moments on plutonium are the spins alone, without the orbital moment, which opposes the spin and is usually as large or larger. The real moments on plutonium, and their order, may be quite different, or they may vanish.", "Plutonium has no stable isotope, so this crystal is radioactive.", "Its gap is called direct or indirect in the zone of the magnetic cell, which is twice as large as the crystal's primitive cell and folds its bands.", "The formation energy isn't corrected for spin–orbit coupling.", "In our tests on NpO₂ and PuO₂, the gap in r²SCAN+U was 0.9 to 1.4 eV too narrow (against the measured gaps in McCleskey et al., J. Appl. Phys. 113, 013515, 2013).", "r²SCAN+U can choose the wrong magnetic order, or give one to a crystal that really has none.", "With a U, an order of the f orbitals can distort a crystal far more than it really does."], "caution": "Some of these results are doubtful; see the notes after them.", "structure": {"cell": {"a": 6.288, "c": 7.787}, "sites": [["Ba", "1a", 0, 0, 0], ["Ba", "1b", "1/3", "2/3", 0.3396], ["Ba", "1c", "2/3", "1/3", 0.6581], ["La", "1a", 0, 0, 0.5231], ["Pu", "1b", "1/3", "2/3", 0.8675], ["Pu", "1c", "2/3", "1/3", 0.1883], ["O", "3d", 0.1703, 0.8297, 0.7203], ["O", "3d", 0.4905, 0.5095, 0.0375], ["O", "3d", 0.8199, 0.1801, 0.3667]], "relaxed_in": "r²SCAN+U (U = 1 eV on Pu)", "before_relaxation": {"source": "a calculated one from the Alexandria database", "space_group": "P-3m1", "cell": {"a": 6.308, "c": 7.736}, "sites": [["Ba", "1a", 0, 0, 0], ["Ba", "2d", "1/3", "2/3", 0.3353], ["La", "1b", 0, 0, 0.5], ["Pu", "2d", "1/3", "2/3", 0.8396], ["O", "3e", 0.5, 0, 0], ["O", "6i", 0.1744, 0.8256, 0.6788]]}}, "values": {"formation_energy_eV_per_atom": -3.293, "energy_above_hull_meV_per_atom": 61, "band_gap_eV": 1.36, "gap_is_direct": true, "least_direct_gap_eV": 1.36, "density_g_per_cm3": 7.37, "volume_Å3_per_atom": 17.77, "magnetic_order": "antiferromagnetic", "kind_of_order_is_decided_in_this_method": true, "net_moment_μB_per_formula_unit": 0.0, "band_gap_with_spin_orbit_eV": 1.32, "dimensions_of_bonding": 3, "is_polar": true, "nearest_neighbours_Å": {"Pu–O": 2.11, "La–O": 2.31, "Ba–O": 2.82}, "neighbours": {"Ba1 and Ba2": "12 O at 2.86 to 3.46 Å [BaO₁₂ cuboctahedron]", "Ba3": "12 O (3 at 2.82, 6 at 3.18 and 3 at 3.52 Å) [BaO₁₂ cuboctahedron]", "La": "6 O (3 at 2.31 and 3 at 2.41 Å) [LaO₆ octahedron, angles 84 to 95°]", "Pu1": "6 O (3 at 2.11 and 3 at 2.16 Å) [PuO₆ octahedron, angles 86 to 93°]", "Pu2": "6 O (3 at 2.17 and 3 at 2.25 Å) [PuO₆ octahedron, angles 83 to 95°]", "O1 and O3": "1 Pu at 2.11 to 2.17 Å, 1 La at 2.31 to 2.41 Å and 4 Ba at 2.82 to 3.46 Å", "O2": "2 Pu at 2.16 and 2.25 Å (174° apart) and 4 Ba (1 at 2.91, 2 at 3.16 and 1 at 3.52 Å)"}, "shortest_distances_of_other_pairs_Å": {"Ba–Pu": 3.66, "Ba–La": 3.71}, "lowest_mixture_of_other_formulas": [{"formula": "Ba2LaPuO6", "space_group": "P2_1/c", "share_of_atoms": 0.667, "formation_energy_eV_per_atom": -3.341, "structure_is_from": "Alexandria"}, {"formula": "BaPuO3", "space_group": "Pnma", "share_of_atoms": 0.333, "formation_energy_eV_per_atom": -3.381, "structure_is_from": "the Materials Project"}], "energy_above_that_mixture_meV_per_atom": 61}, "notes_on_the_results": {"notes": ["The crystal's relaxation began in space group P-3m1 with 15 atoms in the primitive cell, and didn't keep that symmetry.", "Through its 12 O, Ba1 shares faces with 6 Ba, 2 La and 6 Pu, and corners with 12 Ba. Through their 12 O, Ba2 and Ba3 each share faces with 6 Ba, 3 La and 5 Pu, and corners with 12 Ba. Through its 6 O, La shares faces with 8 Ba, and corners with 6 Pu. Through its 6 O, each Pu shares faces with 8 Ba, and corners with 3 La and 3 Pu (Pu–O–Pu 174°).", "Occupations of the f shells' natural orbitals, out of 1 for each spin, with U = 1 eV on Pu: Pu2, majority 0.99, 0.98 × 3, 0.17 × 2, 0.12 and minority 0.13 × 2, 0.12, 0.05 × 2, 0.04, 0.00; Pu1, majority 0.98 × 3, 0.33, 0.32 × 2, 0.00 and minority 0.20 × 3, 0.07 × 3, 0.00. These 5f orbitals are found without spin–orbit coupling, which would mix them, so the real states are combinations of them.", "The electrons with a U may settle in several states, and this is the lowest that a search found in this cell. The orbitals with a U have less symmetry than the starting structure, and the atoms were free to follow."]}, "run_times": {"relaxation_and_ground_state": ["The learned potential PET-OMat, first guess at the structure, which DFT may not use (15 atoms): 13 s on 4 vCPUs (Intel Xeon).", "r²SCAN+U single point, 15 runs (spin-polarised): from 32 s (15 atoms, 36 k-points, light settings) to 7.3 min (15 atoms, 36 k-points) on 4 vCPUs (Intel Xeon), summing to 24 min.", "r²SCAN+U single point, 6 runs (spin-polarised): from 37 s (30 atoms, 18 k-points, light settings) to 3.0 min (60 atoms, 16 k-points, light settings) on 16 vCPUs (Intel Xeon), summing to 8.2 min.", "r²SCAN+U search for the lowest filling of the orbitals, 3 runs (spin-polarised, light settings): from 36 s (30 atoms, 9 k-points) to 8.2 min (15 atoms, 18 k-points) on 4 vCPUs (Intel Xeon), summing to 15 min.", "r²SCAN+U relaxation, 2 runs (15 atoms, spin-polarised): 28 s (36 k-points, 2 steps) and 5.0 min (100 k-points, 18 steps) on 16 vCPUs (Intel Xeon).", "r²SCAN+U single point with band energies, 3 runs (30 atoms, spin-polarised): from 61 s (36 k-points, bands at 10 k-points) to 3.3 min (72 k-points, bands at 34 k-points) on 16 vCPUs (Intel Xeon), summing to 6.3 min.", "r²SCAN+U+SOC single point with band energies (30 atoms, 36 k-points, bands at 10 k-points): 4.9 min on 16 vCPUs (Intel Xeon).", "Together these used 9.2 vCPU-hours."]}}